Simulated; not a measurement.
{"fragment": "H", "formula": "H", "covered_by": "CN*, 7 in the cell, or 6.8 a nm²", "face": "Ir(111)", "about": "Part of a network of reactions for the thermal atomic layer deposition of Ir on itself. The slab was cut from the crystal at rev-vdW-DF2's lattice (a = 3.859 Å), and is 11.1 Å thick, with its lowest 67% of atoms held. In rev-vdW-DF2's tests of this slab with Cl, CO and an adatom, a finer k-mesh than the energies' moved an energy of adsorption by up to 0.02 eV (1.0%), a wider cell (where the site was the same) by 0.05 eV (2.3%), and more held layers by 0.06 eV (2.9%), where the percentages are of those energies' mean size.", "method": "Plane-wave PAW DFT in our DFT code. rev-vdW-DF2 made the structures and vibrations, from starts that learned potentials proposed, and r²SCAN+rVV10, optB88-vdW and RPBE are single points on those structures. optB88-vdW is close kin to rev-vdW-DF2, so their agreement shows little. RPBE has no dispersion, so it binds large fragments too weakly, to the slab and to each other. A star marks what is adsorbed. Energies are electronic, with no zero-point energy unless they say so. PET-MAD ran with D3 dispersion. The slab is Ir96, with its lowest 64 atoms held, in a cell of 1.03 nm² by 27.5 Å, with a dipole correction. Its k-mesh is 2×2 shifted for structures and 3×3 shifted for energies, which are extrapolated from a Gaussian smearing of 0.2 eV. Each energy had a search for lower electronic states. rev-vdW-DF2's also tested for a magnet, and the other methods have spin only where it found one. In a bond or a structure the slab's atoms are marked (s) and the layer's (l), and z is from the slab's highest atom under the layer alone. Atoms count as bonded within 1.22 times the sum of their covalent radii plus 0.1 Å, and hollows of different stacking aren't told apart. Wavenumbers are with the slab held still, so by the reduced mass the stretch of a bond to one of its atoms is too low, by up to about half where that atom is much the lighter. The layer is held still too, so the stretch of a heavy atom's bond to one of its light atoms can be several times too low. The layer's copies are spectators, and whatever the equation names is added to them. Every structure has that same count, which stay whole on the slab but are arranged anew, and its energy is taken against the layer alone, as its own search arranged it, which needn't be the lowest way. What is added can squeeze the spectators into the rest of a small cell, which can cost more than on a wide face at this coverage. Only a metal atom that is added, bare or in a complex, may bond to spectators, and not if one of its ligands is their like. Any other bond to one counts as another species, and so as another step. Whether such a layer would form, or last at a process's temperature, isn't tested here.", "the_layer_alone_in_rev-vdW-DF2": {"copies_by_their_bonds": {"C to 2 Ir; N to 1 Ir": 6, "C to 1 Ir": 1}}, "known_errors": ["Against 9 binding energies of H, O and small molecules on Ru, Rh and Ir, derived from measurements, the mean absolute error was 0.33 eV (29% of the mean size) in rev-vdW-DF2, 0.49 (43%) in r²SCAN+rVV10, 0.33 (29%) in optB88-vdW and 0.29 (25%) in RPBE. In rev-vdW-DF2, all of them were too strong. RPBE's error is mostly that of NH₃ and two alkanes, which it binds too weakly or not at all. In rev-vdW-DF2, 7 differences between them of over 0.2 eV (0.61 on average) were 25% off, and 100% had the right sign. So rev-vdW-DF2 missed our pass mark (0.2 eV and 25%, with differences under 50% off and 85% right in sign). Trends between faces are barely tested. No measured case had a halogen, a precursor or a large ligand, or was on Mo or a compound.", "That check is of clean faces. Among spectators only two values were checked, water's binding among O on Ru and CO's barrier to burning among O on Rh (with 0.44 of a layer, against the measured 0.5), and the mean absolute error was 0.18 eV (20% of the mean size) in rev-vdW-DF2, 0.33 (37%) in r²SCAN+rVV10, 0.18 (21%) in optB88-vdW and 0.27 (30%) in RPBE. These are too few for a pass.", "A lower arrangement may exist. A fragment that is no step's reactant has seldom had such a start.", "Of 161 random states and tops on covered faces, a search twice as long from another seed found one lower by over 0.1 eV for 29 (18%), by 1.12 eV at most, and only a higher one for 25. It found one for 1 of the 2 that had none.", "In 14 random cases with no spin in the narrower cells, VASP's r²SCAN+rVV10 gave the saddles' heights over their two ends within 0.008 eV of this program's on average (1.0% of their mean size), and 0.04 eV at worst."], "search": "The learned potential PET-MAD relaxed 72 starts, and then 32 changes to the lowest. Some were set aside, as it bonded to a spectator (14 starts). Another learned potential relaxed the lowest again. DFT relaxed 5 of the proposed structures.", "reaction": "0.5 H2(g) → H*", "its_energy_eV": {"covered": {"rev-vdW-DF2": -0.19, "r²SCAN+rVV10": -0.18, "optB88-vdW": -0.23, "RPBE": -0.19, "range": "0.05 eV, 25% of their mean size (0.05 eV without RPBE)", "signs": "agree"}, "clean": {"rev-vdW-DF2": -0.5, "r²SCAN+rVV10": -0.62, "optB88-vdW": -0.47, "RPBE": -0.37}}, "rise_from_the_clean_face_eV": {"rev-vdW-DF2": 0.31, "r²SCAN+rVV10": 0.44, "optB88-vdW": 0.24, "RPBE": 0.18, "range": "0.26 eV, 89% of their mean size (0.20 eV without RPBE)", "signs": "agree"}, "in_rev-vdW-DF2": {"bonded": "H to 1 Ir", "bonded_on_the_clean_face": "H to 1 Ir", "bonds_to_the_slab_Å": {"H1–Ir(s)": [1.6]}, "bader_charge_e": 0.0, "work_function_eV": {"the_layer_alone": 7.6, "with_it": 8.0}, "wavenumbers_cm-1": "477 505 2124", "to_the_nearest_spectators_Å": ["H1–C(l) 2.78", "H1–C(l) 2.81", "H1–C(l) 3.31"], "structure_Å": "H1 0.00 0.00 1.52; Ir(s) 0.00 0.01 -0.08; C(l) 1.34 -2.40 1.95; C(l) -2.78 -0.05 1.95; C(l) 2.49 2.18 1.53"}, "run_times": ["a search for a fragment's layers with the learned potential PET-MAD (132 atoms): 5,350 s on 16 vCPUs (AMD EPYC).", "anneals by molecular dynamics, and relaxations with a learned potential, and not DFT (110 atoms): 112 s on one shared H100.", "relaxations with a learned potential, and not DFT, 2 runs (110 to 111 atoms): 2 s each on one shared H100.", "rev-vdW-DF2 relaxation of a slab in our DFT code, 10 runs (110 to 111 atoms): 85 to 929 s each on 16 vCPUs (AMD EPYC, Intel Xeon).", "rev-vdW-DF2 single point on a slab in our DFT code, with a search for lower electronic states, 4 runs (110 to 111 atoms): 212 to 1,068 s each on 16 vCPUs (AMD EPYC, Intel Xeon).", "a search for a fragment's poses with the learned potential PET-MAD (97 atoms): 74 s on 16 vCPUs (Intel Xeon).", "a search for a fragment's poses among spectators with the learned potential PET-MAD (111 atoms): 541 s on 16 vCPUs (Intel Xeon).", "r²SCAN+rVV10 single point on a slab in our DFT code, with a search for lower electronic states, 2 runs (110 to 111 atoms): 251 to 383 s each on 16 vCPUs (AMD EPYC).", "optB88-vdW single point on a slab in our DFT code, with a search for lower electronic states, 2 runs (110 to 111 atoms): 66 to 129 s each on 16 vCPUs (AMD EPYC).", "RPBE single point on a slab in our DFT code, with a search for lower electronic states, 2 runs (110 to 111 atoms): 61 to 320 s each on 16 vCPUs (AMD EPYC, Intel Xeon).", "rev-vdW-DF2 force constants of an adsorbate by finite differences in our DFT code (111 atoms): 216 s on 16 vCPUs (Intel Xeon)."]}